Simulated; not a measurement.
{"formula": "Mn2Pd3Pt2", "space_group": "C2/m", "property": "electric field gradients and quadrupole couplings", "method": {"name": "r²SCAN", "program": "our DFT code", "known_error": "These runs use our DFT code's usual PAW data, as the ground state did."}, "notes": ["The gradients are for atoms at rest. Vzz is the tensor's principal value of largest size. A coupling is the size of eQVzz/h, for the isotope's tabulated quadrupole moment Q (Stone, IAEA, INDC(NDS)-0833, 2021). A site's number counts its element's sites in the structure's order.", "Spin–orbit coupling is left out, which can move the gradients at and beside Pt. In our tests it moved some heavy elements' by next to nothing, and Bi's in Bi₂Se₃ by over half.", "We haven't compared a gradient at Pt with measurement, so the known error doesn't cover it.", "The gradients are those of the magnetic state, whose order, uneven filling of the orbitals or slight distortion can give a site a gradient or an asymmetry that the structure's symmetry forbids. Where it makes a site's atoms differ, the largest is given. An NQR line leaves out the hyperfine field of that order, which would split it.", "The remaining notes are on the crystal's structure and ground state.", "A non-collinear magnetic order, of which none was calculated, may be lower.", "r²SCAN can give a metal moments that are too large, or that the real one lacks, and can choose the wrong order."], "caution": "Some of these results are doubtful; see the notes after them.", "structure": {"cell": {"a": 8.802, "b": 3.854, "c": 6.232, "beta": 98.61}, "sites": [["Mn", "4i", 0.4263, 0, 0.2842], ["Pd", "2a", 0, 0, 0], ["Pd", "4i", 0.2834, 0, 0.8551], ["Pt", "4i", 0.1377, 0, 0.4259]], "relaxed_in": "r²SCAN", "starting_structure": "a calculated one from the Alexandria database"}, "values": {"sites": {"Mn": {"Vzz_1e21_V_per_m2": 1.42, "asymmetry": 0.94, "isotope": "55Mn", "quadrupole_coupling_size_MHz": 11.3, "highest_NQR_line_MHz": 3.03}, "Pd1": {"Vzz_1e21_V_per_m2": -4.41, "asymmetry": 0.23, "isotope": "105Pd", "quadrupole_coupling_size_MHz": 70.4, "highest_NQR_line_MHz": 20.9}, "Pd2": {"Vzz_1e21_V_per_m2": 2.46, "asymmetry": 0.36, "isotope": "105Pd", "quadrupole_coupling_size_MHz": 39.3, "highest_NQR_line_MHz": 11.5}, "Pt": {"Vzz_1e21_V_per_m2": -2.99, "asymmetry": 0.28, "Vzz_axis": "along its bonds to Mn and Pt"}}}, "ground_state": {"method": "r²SCAN", "program": "our DFT code", "energy_above_hull_meV_per_atom": 41, "magnetic_order": "antiferromagnetic"}, "notes_on_the_results": {"notes": ["By Löwdin's projections in our DFT code, Pt's d orbitals hold 9.13 electrons, and dxy + dx²−y² − (dxz + dyz)/2 − dz² is +0.01, with z along the axis of Vzz. These counts move charge from anions to cations, so they compare only between sites with like neighbours, and to about 0.03 electron. A positive imbalance makes Vzz more positive, but uneven p orbitals, which aren't counted, often outweigh it.", "The gradient at Pd1, Pd2 and Pt is what is left of large parts that cancel. In our repeats of gradients over 0.3 × 10²¹ V/m² that passed our other checks, our DFT code's and VASP's sizes differed by over a quarter at 3 of 36 sites of Pd.", "At Mn, Pd1 and Pd2, a coarser mesh of k-points may change the gradient by up to a quarter, or by 0.04 × 10²¹ V/m² where it is small.", "Where the asymmetry is near 1, Vzz's sign and axis say little."]}, "run_times": {"this_property": ["Our DFT code, r²SCAN single point with electric field gradients (14 atoms, 960 k-points, spin-polarised): 2.2 min on 16 vCPUs (Intel Xeon).", "Our DFT code, r²SCAN single point with electric field gradients on a coarser k-mesh as a check (14 atoms, 432 k-points, spin-polarised): 88 s on 16 vCPUs (Intel Xeon).", "Our DFT code, r²SCAN single point (14 atoms, 432 k-points, spin-polarised): 2.6 min on 16 vCPUs (Intel Xeon).", "Together these used 1.7 vCPU-hours."]}}